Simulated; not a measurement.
{"formula": "SnSe2", "space_group": "P-3m1", "property": "thermal expansion", "method": {"name": "the quasi-harmonic approximation to first order (Grüneisen's relation), by finite displacements in r²SCAN+rVV10", "program": "The DFT code for the forces and stresses, with our own scripts for the phonons and their sums", "known_error": "In our test of r²SCAN+rVV10 on four simple layered crystals, none of them a halide, a metal or a magnet, the mean coefficient was up to 15% from the measured one, and an axis's up to a third."}, "notes": ["The modes and the stiffness are kept as at 0 K, so above 300 K a real crystal's coefficient usually rises further than these do.", "The full quasi-harmonic approximation, which lets the crystal soften as it swells, tends to overshoot in insulators. Here the full approximation takes each frequency as a straight line in the strain. In our test on seven cubic crystals, a fifth to a third of its rise over the first-order value came from that simplification.", "The listed modes are at the volume of 0 K, and their Grüneisen parameters are for pressure from all sides. A single mode's is less sure than a group's, above all at a low frequency.", "Left out are defects, melting and other changes of phase, and any anharmonicity beyond the modes' shift with strain.", "A mean coefficient is over the directions, and at one temperature unless a range is named. The bulk moduli are Reuss's bound. Those at 0 and 300 K are the static lattice's at those temperatures' volumes, so they have only the softening that comes from swelling. The modes are grouped by frequency, and their Grüneisen parameters are weighted by heat capacity. Those, the thermal pressures and any compliances are at the volume of 0 K with zero-point motion, and the mean coefficient is the thermal pressure over three times the modulus there.", "Wavevectors q are in the reciprocal axes of the conventional cell.", "The values leave out spin–orbit coupling."], "caution": "The crystal's structure or ground state is in some doubt; see the notes after the results.", "structure": {"cell": {"a": 3.825, "c": 6.232}, "sites": [["Sn", "1a", 0, 0, 0], ["Se", "2d", "1/3", "2/3", 0.2529]], "relaxed_in": "r²SCAN+rVV10", "starting_structure": "a measured one from the Crystallography Open Database"}, "values": {"mean_linear_expansion_at_300_K_1e-6_per_K": 11.0, "expansion_by_axis_at_300_K_1e-6_per_K": {"a": 9.9, "b": 9.9, "c": 13.1}, "thermal_pressure_by_axis_at_300_K_MPa_per_K": {"a": 1.6, "b": 1.6, "c": 0.61}, "compliances_at_0_K_per_TPa": {"S11 + S12": 7.76, "S13": -3.6, "S33": 40.1}, "mean_linear_expansion_by_temperature_1e-6_per_K": {"100 K": 8.7, "200 K": 10.6, "300 K": 11.0, "400 K": 11.2, "500 K": 11.2, "700 K": 11.3, "1000 K": 11.3, "1300 K": 11.3}, "mean_linear_expansion_from_300_to_1000_K_1e-6_per_K": 11.2, "fully_quasi_harmonic_expansion_at_300_K_1e-6_per_K": 12.0, "mean_gruneisen_parameter_at_300_K": 0.53, "mean_frequency_by_third_of_the_modes_cm-1": {"lowest": 75, "middle": 145, "highest": 193}, "gruneisen_parameter_by_third_of_the_modes": {"lowest": 0.7, "middle": 0.6, "highest": 0.4}, "part_of_mean_expansion_by_third_of_the_modes_1e-6_per_K": {"lowest": 4.6, "middle": 3.9, "highest": 2.4}, "thermal_pressure_at_300_K_MPa_per_K": 0.8, "zero_point_swelling_percent_of_volume": 0.29, "volume_at_300_K_Å3_per_atom": 26.6, "density_at_300_K_g_per_cm3": 5.76, "static_bulk_modulus_GPa": 25, "bulk_modulus_at_0_K_GPa": 24, "bulk_modulus_at_300_K_GPa": 22, "heat_capacity_at_constant_pressure_at_300_K_J_per_K_mol_atoms": 24.1, "specific_heat_at_300_K_J_per_g_K": 0.261, "calculated_wavevectors": [{"at": "Γ", "modes_as_cm-1_and_gruneisen_parameter": [[122, 1.1], [122, 1.1], [147, 0.4], [147, 0.4], [189, 0.46], [250, 0.11]]}, {"at": "q = (0, 0, 1/5)", "modes_as_cm-1_and_gruneisen_parameter": [[13, 5.3], [13, 5.3], [21, 6.7], [118, 0.8], [118, 0.8], [149, 0.6], [149, 0.6], [188, 0.39], [259, 0.21]]}, {"at": "q = (0, 0, 2/5)", "modes_as_cm-1_and_gruneisen_parameter": [[21, 5.7], [21, 5.7], [34, 6.7], [113, 0.4], [113, 0.4], [153, 0.8], [153, 0.8], [187, 0.27], [259, 0.21]]}, {"at": "q = (1/5, 0, 0)", "modes_as_cm-1_and_gruneisen_parameter": [[29, 2.0], [47, 0.2], [81, 0.6], [118, 0.8], [151, 0.6], [152, 0.7], [180, 0.27], [204, 0.33], [224, 0.23]]}, {"at": "q = (1/5, 0, 1/5)", "modes_as_cm-1_and_gruneisen_parameter": [[33, 2.8], [49, 0.8], [82, 0.6], [113, 0.4], [151, 0.6], [155, 0.8], [176, 0.13], [199, 0.25], [227, 0.28]]}, {"at": "q = (1/5, 0, 2/5)", "modes_as_cm-1_and_gruneisen_parameter": [[35, 3.3], [52, 1.1], [81, 0.5], [114, 0.5], [149, 0.6], [154, 0.8], [172, 0.05], [196, 0.22], [224, 0.28]]}, {"at": "q = (0, 1/5, 2/5)", "modes_as_cm-1_and_gruneisen_parameter": [[32, 2.8], [50, 0.7], [81, 0.5], [120, 1.0], [147, 0.4], [151, 0.6], [173, 0.12], [198, 0.26], [221, 0.25]]}, {"at": "q = (0, 1/5, 1/5)", "modes_as_cm-1_and_gruneisen_parameter": [[28, 1.7], [48, 0.1], [81, 0.7], [122, 1.2], [149, 0.5], [150, 0.5], [177, 0.21], [204, 0.35], [218, 0.17]]}, {"at": "q = (2/5, 0, 0)", "modes_as_cm-1_and_gruneisen_parameter": [[58, 0.6], [73, 0.2], [107, 0.5], [126, 0.4], [158, 0.4], [160, 0.8], [176, 0.35], [179, 0.39], [224, 0.31]]}, {"at": "q = (2/5, 0, 1/5)", "modes_as_cm-1_and_gruneisen_parameter": [[59, 0.8], [73, 0.3], [108, 0.6], [126, 0.4], [155, 0.1], [160, 0.8], [175, 0.29], [181, 0.58], [225, 0.31]]}, {"at": "q = (2/5, 0, 2/5)", "modes_as_cm-1_and_gruneisen_parameter": [[56, 0.3], [72, 0.0], [116, 1.2], [124, 0.2], [155, 0.2], [158, 0.6], [176, 0.46], [181, 0.54], [222, 0.26]]}, {"at": "q = (0, 2/5, 2/5)", "modes_as_cm-1_and_gruneisen_parameter": [[53, -0.6], [71, -0.1], [120, 1.5], [123, 0.1], [156, 0.5], [158, 0.5], [176, 0.56], [180, 0.42], [220, 0.23]]}, {"at": "q = (0, 2/5, 1/5)", "modes_as_cm-1_and_gruneisen_parameter": [[54, -0.3], [72, -0.1], [114, 1.1], [124, 0.2], [158, 0.7], [160, 0.6], [176, 0.47], [179, 0.33], [222, 0.27]]}, {"at": "q = (1/5, 1/5, 0)", "modes_as_cm-1_and_gruneisen_parameter": [[49, 0.6], [85, 0.1], [111, 0.6], [131, 0.4], [142, 0.7], [172, 0.15], [172, 0.72], [190, 0.28], [208, 0.39]]}, {"at": "q = (1/5, 1/5, 1/5)", "modes_as_cm-1_and_gruneisen_parameter": [[48, 0.5], [86, 0.1], [109, 0.4], [134, 0.7], [141, 0.6], [170, 0.35], [172, 0.49], [192, 0.35], [207, 0.37]]}, {"at": "q = (1/5, 1/5, 2/5)", "modes_as_cm-1_and_gruneisen_parameter": [[47, 0.2], [88, 0.3], [108, 0.2], [137, 0.6], [138, 0.8], [169, 0.5], [172, 0.3], [194, 0.46], [204, 0.3]]}, {"at": "q = (2/5, 1/5, 0)", "modes_as_cm-1_and_gruneisen_parameter": [[59, -0.5], [101, 0.1], [121, 0.5], [137, 0.4], [147, 1.0], [165, 0.5], [171, 0.51], [187, 0.36], [204, 0.35]]}, {"at": "q = (2/5, 1/5, 1/5)", "modes_as_cm-1_and_gruneisen_parameter": [[60, -0.2], [101, 0.1], [121, 0.4], [138, 0.4], [144, 0.8], [164, 0.3], [171, 0.57], [189, 0.44], [205, 0.38]]}, {"at": "q = (2/5, 1/5, 2/5)", "modes_as_cm-1_and_gruneisen_parameter": [[61, 0.0], [102, 0.2], [120, 0.3], [137, 0.2], [142, 0.7], [164, 0.2], [171, 0.62], [190, 0.54], [205, 0.42]]}]}, "measured": ["Measured: density 6.01 g/cm³ (trigonal).", "Measured: heat capacity 76.7 J/(mol K) (298.15 K).", "Measured: volume 25.74 Å³/atom (diffraction).", "Measured: volume 25.64 Å³/atom (diffraction)."], "ground_state": {"method": "r²SCAN+rVV10", "program": "dft", "energy_above_hull_meV_per_atom": 0, "magnetic_order": "none"}, "notes_on_the_results": {"notes": ["The phonons are frozen waves at the 19 distinct wavevectors of a superlattice 19.1 Å across, in supercells of up to 15 atoms, with the crystal pulled and pushed by up to 0.8%. The modes that bend and part the layers lie in a small part of the zone, so our own scripts interpolate the force constants to a dense mesh, leaving out the long-range field of any polar mode. A superlattice 11.5 Å across was passed over, since its interpolated modes dip too low.", "As a check, a set that samples the zone more coarsely (the 13 distinct wavevectors of a superlattice 15.3 Å across, in supercells of up to 12 atoms) gives a mean coefficient of 11.2 × 10⁻⁶/K and a mean Grüneisen parameter of 0.54. Along an axis the two sets' coefficients differ by up to 1.1 × 10⁻⁶/K.", "In the coarser set of wavevectors, the Grüneisen parameters of the groups of modes differ by up to 0.03, and their mean frequencies by up to 1%.", "Modes with a negative Grüneisen parameter cancel 2% of what the rest adds to the mean coefficient. In the coarser set that share is 2%.", "In DFT the crystal has no imaginary mode at the wavevectors that were calculated for these numbers, at the volume that it has at rest. It is stable throughout the zone in the learned potentials PET-OMAD and PET-MAD, on structures that the potentials relaxed and DFT didn't. But in the learned potential PET-OMat, which relaxes the structure in place of DFT, the crystal has an imaginary mode of 14i cm⁻¹ at rest or under a slight strain. None of the distortions that DFT tried, frozen in with nothing relaxed, lowers its energy noticeably. If it has a very soft mode after all, so few wavevectors miss what that adds.", "A separate calculation of its harmonic spectrum, by frozen waves, found no imaginary mode at its own wavevectors.", "The remaining notes are on the crystal's structure and ground state.", "At its size, the gap in r²SCAN+rVV10 is typically 20 to 40% too narrow, by our tests, and can be under half the real one."]}, "run_times": {"this_property": ["The learned potential PET-OMAD, relaxation, and quasi-harmonic phonons in supercells (3-atom unit cell): 32 s on 4 vCPUs (Intel Xeon).", "The learned potential PET-MAD, relaxation, and quasi-harmonic phonons in supercells (3-atom unit cell): 40 s on 4 vCPUs (Intel Xeon).", "The learned potential PET-OMat, relaxation, and quasi-harmonic phonons in supercells (3-atom unit cell): 61 s on 4 vCPUs (AMD EPYC).", "The learned potential PET-MAD, search for soft phonons and shears in small supercells, with nothing relaxed (3-atom unit cell, 19 irreducible q-points): 23 s on 4 vCPUs (Intel Xeon).", "The learned potential PET-OMat, search for soft phonons and shears in small supercells, with nothing relaxed (3-atom unit cell, 19 irreducible q-points): 18 s on 4 vCPUs (Intel Xeon).", "r²SCAN+rVV10 single point, 34 runs: from 8 s (3 atoms, 847 k-points) to 29 s (3 atoms, 726 k-points) on 4 vCPUs (AMD EPYC), summing to 10 min.", "r²SCAN+rVV10 single point, 446 runs: from 9 s (12 atoms, 144 k-points) to 62 s (18 atoms, 132 k-points) on 16 vCPUs (AMD EPYC), summing to 4.2 h.", "Together these used 67 vCPU-hours."]}}